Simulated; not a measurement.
{"property": "binding energies and charge levels of a defect pair", "host": "zinc-blende InP", "formula": "InP", "space_group": "F-43m", "defect": "Be on a site of In next to Cd on a site of In", "symbol": "Be_In–Cd_In", "method": "The defects' values and the gaps are calculated by DFT, and not measured. The main ones are the hybrid HSE06's, with r²SCAN's beside them where those were obtained. The program is the DFT code, a plane-wave PAW code, at 420 eV, with one mean-value k-point in each supercell. In every functional the cell is held at r²SCAN's lattice, and the host's sites and the distances between them are r²SCAN's. At each charge r²SCAN relaxed many starts in the small cell (sites, bonds made or broken, spins and random moves), and the best of those in the main cell. HSE06 then relaxed the best few at the charges that might be stable, with further starts where a carrier might settle on one atom. In the main cell the lowest states' energies add r²SCAN's change from that k-point to a 2×2×2 mesh. Charged cells have Kumagai and Oba's correction (Phys. Rev. B 89, 195205), by our own code, with the static permittivity. Band edges are the perfect crystal's in the same functional, a hybrid's from a coarse mesh plus r²SCAN's change to a fine one, and they aren't shifted to the measured gap. As a check of the size, r²SCAN's lowest structures were relaxed again in the large cell. There is no spin–orbit coupling, dispersion term or vibrational energy. Each run's spin is collinear and fixed. Open shells with no net spin were tried only on dangling bonds in a covalent crystal, or where some moments had turned over by themselves. Holes on separate anions were mostly tried only with parallel spins, so their net spin is undecided.", "known_error": "Against 60 measured levels of pairs, most of them in Si and none a deep one in an oxide, this method's HSE06 missed by 0.09 eV on average and by at most 0.42, so close levels or spins may be in the wrong order, and 14 of the 60 came out metastable or at or beyond a band's edge. Against 18 measured binding energies HSE06 missed by 0.21 eV on average and by at most 0.74, nearly always binding too strongly. Other functionals' values weren't checked against measurements. Levels in wide-gap oxides and nitrides are probably less sure, since they move with the share of exact exchange. The large cell moved about 95% of r²SCAN's levels and bindings by 0.09 eV or less, though it tends to move a layered host's further. Searching 61 defects again, with three times the random moves, found a lower state in HSE06 for 5 of them, by 0.2 to 0.5 eV, and at 7 of 183 stable charges.", "definitions": "The two parts are nearest neighbours of their kinds of site, and an interstitial lies beside its partner or on an atom beside it. A binding energy is the separate parts' energy less the pair's, so it's positive where they attract. At a fixed charge the parts share it in the cheapest way that their counted states allow, which may leave a hole (h⁺) or an electron (e⁻) to the crystal. At a given Fermi level each has its own stable charge, and electrons come and go at that level. A neutral defect is the lowest of its neutral state and its charged ones with their carriers given to the crystal, at the band's edge or self-trapped. Each charge has the lowest sites, shape and spin that were found for it, so a level may join states on unlike sites. Levels are thermodynamic. Stable charges, structures and unlabelled values are HSE06's. A level at or just beyond an edge is of a localised state, and may lie inside the real gap, above all where HSE06's is too narrow. Another functional's values are for the same charges, from its own valence band, and may lie outside its own gap. They're left out where no such state was obtained in it, or its lowest isn't counted. A state isn't counted if a carrier has over 30% of its weight spread on the far half of the atoms, so shallow, hydrogen-like levels are missing, and such a donor or acceptor shows as charged across the gap. Nor is one in which the host breaks down at an extreme charge, by joining its anions with more holes than the parts bring or by further atoms leaving their sites, though most that have a milder charge's shape do count, as do most pairs with v_O at +2. Such states weren't searched in full. A state's energy is its cell's less the perfect cell's, with its electrons exchanged at the valence band's top and no reservoir for its atoms. Its nearest atoms are in Å from its middle. An atom's moment is the spin in its share of the cell, which can be a neighbour's dangling bond's. A small v is a vacancy.", "notes_with_values_in_HSE06_unless_they_name_another_method": ["Some of these results are doubtful; see the notes after them."], "band_gap_eV": {"HSE06": 1.35, "r2SCAN": 1.03}, "binding_energies": {"at_fixed_charge": [{"reaction": "Be_In(-1) + Cd_In(-1) + 2 h⁺ → Be_In–Cd_In(0)", "binding_eV": {"HSE06": 0.49}}, {"reaction": "Be_In(-1) + Cd_In(-1) → Be_In–Cd_In(-2)", "binding_eV": {"HSE06": -0.27, "r2SCAN": -0.27, "r2SCAN_in_the_large_cell": -0.26}}], "by_fermi_level_in_HSE06": [{"fermi_level": "the valence band's top", "reaction": "Be_In(-1) + Cd_In(-1) → Be_In–Cd_In(0) + 2 e⁻", "binding_eV": {"HSE06": 0.49}}, {"fermi_level": "mid-gap", "reaction": "Be_In(-1) + Cd_In(-1) → Be_In–Cd_In(-2)", "binding_eV": {"HSE06": -0.27}}, {"fermi_level": "the conduction band's bottom", "reaction": "Be_In(-1) + Cd_In(-1) → Be_In–Cd_In(-2)", "binding_eV": {"HSE06": -0.27}}], "between_neutral_defects_in_HSE06": {"binding_eV": {"HSE06": 0.49}, "with_their_carriers_in_the_crystal": ["Be_In(-1)", "Cd_In(-1)"]}, "further_apart_in_r2SCAN": {"charge": -2, "about": "Some pairings beyond nearest neighbours, on the nearest pair's kinds of site, each relaxed once at its spin, with no search. A negative energy means that it's bound more strongly.", "pairings": [{"sites_apart_Å": 5.91, "energy_above_the_nearest_pair_eV": {"r2SCAN": -0.06}}]}}, "stable_charges_in_HSE06": [0, -2], "charge_transition_levels": [{"transition": "(0/-2)", "above_valence_band_eV": {"HSE06": 0.38}, "below_conduction_band_in_HSE06_eV": 0.97}], "levels_of_metastable_charges_between": [{"transition": "(0/-1)", "above_valence_band_eV": {"HSE06": 0.48}, "below_conduction_band_in_HSE06_eV": 0.88}, {"transition": "(-1/-2)", "above_valence_band_eV": {"HSE06": 0.29}, "below_conduction_band_in_HSE06_eV": 1.06}], "parts_alone": {"Be_In": {"stable_charges_in_HSE06": [-1], "charge_transition_levels": []}, "Cd_In": {"stable_charges_in_HSE06": [-1], "charge_transition_levels": []}}, "states": [{"method": "HSE06, with r²SCAN's change to the finer mesh in its energy", "charge": 1, "stable_for_fermi_levels_eV": null, "net_spin_μB": 1, "structure": "One P lies between the sites, with 1 P at 2.15 Å, 2 In at 2.62 Å and 1 Cd at 2.72 Å. One P lies between the sites, with 1 P at 2.15 Å, 2 In at 2.62 Å and 1 Cd at 2.68 Å. One Be lies 0.62 Å from a 4-fold site of In, with 3 P at 2.16 to 2.17 Å. One Cd lies 0.48 Å from a 4-fold site of In, with 4 P at 2.46 to 2.72 Å. A 4-fold site of P is empty, 1.09 Å from the P and 3.16 Å from the P. A 4-fold site of P is empty, 3.26 Å from the P, 1.19 Å from the P and 3.18 Å from the Be. The two empty sites are 4.18 Å apart. Its largest moments, in μB, are 0.34 on P and 0.31 on P.", "energy_eV": {"HSE06": 2855.291}, "of_which_Kumagai_Oba_correction_eV": 0.034}, {"method": "HSE06, with r²SCAN's change to the finer mesh in its energy", "charge": 0, "stable_for_fermi_levels_eV": [0.0, 0.38], "net_spin_μB": 0, "structure": "One P lies between the sites, with 1 Be at 2.19 Å, 1 P at 2.25 Å and 2 In at 2.62 Å. One Be lies 0.30 Å from a 4-fold site of In, with 4 P at 2.18 to 2.23 Å. One Cd lies 0.40 Å from a 4-fold site of In, with 3 P at 2.50 to 2.51 Å. A 4-fold site of P is empty, 1.00 Å from the P, 2.74 Å from the Be and 2.96 Å from the Cd. Of the host's other atoms, these have drawn apart: In–P from 2.56 to 3.85 Å.", "energy_eV": {"HSE06": 2854.841}, "of_which_Kumagai_Oba_correction_eV": 0, "nearest_atoms": ["P -0.58 -0.97 0.58", "Be -1.35 0.93 1.36", "Cd 1.81 0.89 -1.82", "P -0.02 2.04 2.69", "P -2.69 2.03 0.02", "P -2.17 -0.98 2.17", "P 0.06 2.13 -3.08", "P 3.08 2.13 -0.06", "P 3.08 -0.88 -3.08", "In 1.49 -2.32 1.45", "In -1.45 -2.32 -1.49"], "next_state_found": {"method": "HSE06", "higher_by_eV": {"HSE06": 0.55}, "net_spin_μB": 0, "structure": "One P lies between the sites, with 1 P at 2.28 Å, 1 Cd at 2.54 Å and 2 In at 2.58 Å. One Be lies 0.62 Å from a 4-fold site of In, with 3 P at 2.16 to 2.17 Å. One Cd lies 0.55 Å from a 4-fold site of In, with 4 P at 2.47 to 2.71 Å. A 4-fold site of P is empty, 1.14 Å from the P, 3.17 Å from the Be and 2.86 Å from the Cd. Of the host's other atoms, these have drawn apart: P–In from 2.56 to 3.70 Å."}}, {"method": "HSE06", "charge": -1, "stable_for_fermi_levels_eV": null, "net_spin_μB": 1, "structure": "One Be lies on a 4-fold site of In, with 4 P at 2.23 to 2.28 Å. One Cd lies on a 4-fold site of In, with 4 P at 2.57 to 2.66 Å. Those two atoms are 4.11 Å apart. Its largest moments, in μB, are 0.24 on P.", "energy_eV": {"HSE06": 2855.318}, "of_which_Kumagai_Oba_correction_eV": 0.147}, {"method": "HSE06, with r²SCAN's change to the finer mesh in its energy", "charge": -2, "stable_for_fermi_levels_eV": [0.38, 1.35], "net_spin_μB": 0, "structure": "One Be lies on a 4-fold site of In, with 4 P at 2.22 to 2.28 Å. One Cd lies on a 4-fold site of In, with 4 P at 2.56 to 2.60 Å. Those two atoms are 4.06 Å apart.", "energy_eV": {"HSE06": 2855.608}, "of_which_Kumagai_Oba_correction_eV": 0.437, "nearest_atoms": ["Be 1.44 0.01 -1.43", "Cd -1.44 -0.01 1.43", "P 0.14 -1.26 -0.15", "P 2.75 -1.27 -2.76", "P 2.73 1.35 -0.12", "P 0.12 1.34 -2.73", "P -2.99 1.51 0.04", "P -0.05 1.51 2.99", "P -2.97 -1.43 2.97"]}], "search": {"charges_tried": [-4, -3, -2, -1, 0, 1, 2], "r2SCAN_relaxations_in_the_small_cell": 331, "r2SCAN_relaxations_in_the_main_cell": 24, "HSE06_relaxations": 7}, "host_crystal": {"lattice": "relaxed in r²SCAN", "primitive_cell_Å": ["2.9536 -2.9536 0.0000", "-2.9536 0.0000 -2.9536", "2.9536 2.9536 0.0000"], "atoms_Å": ["In 0.0000 0.0000 0.0000", "P 1.4768 -1.4768 -1.4768"], "static_permittivity_in_r2SCAN_xx_yy_zz": [12.7, 12.7, 12.7], "supercells": {"small": {"atoms": 64, "nearest_image_Å": 11.8}, "main": {"atoms": 216, "nearest_image_Å": 17.7, "matrix": [[-3, -6, -3], [-3, 0, 3], [-3, 0, -3]], "k_point": [0.23, -0.23, -0.25]}, "large": {"atoms": 512, "nearest_image_Å": 23.6}}}, "notes_on_the_results": {"notes_with_values_in_HSE06_unless_they_name_another_method": ["Be_In–Cd_In(0) has more of the host's atoms off their sites than at -2, so its further carriers may be held by the rearranged host as much as by the defect."]}, "run_times": ["search of many r²SCAN relaxations, four at a time, in the small cell, 11 runs (64 atoms): 494 to 2,480 s each on 16 vCPUs (AMD EPYC).", "r²SCAN relaxation, in the main cell, 26 runs: 4 to 15 s each on one H100.", "HSE06 band edges, in the primitive cell (2 atoms): 10 s on 32 vCPUs (AMD EPYC).", "r²SCAN band edges, in the primitive cell, 2 runs (2 atoms): 5 to 24 s each on 32 vCPUs (AMD EPYC).", "HSE06 relaxation, in the main cell, 8 runs: 12 to 46 s each on one H100.", "r²SCAN single point, in the main cell on 2×2×2 k-points, 13 runs: 8 to 16 s each on one H100.", "r²SCAN single point, in the main cell, 5 runs: 4 to 7 s each on one H100.", "r²SCAN relaxation, in the large cell, 3 runs: 12 to 19 s each on one H100."]}